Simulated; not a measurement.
{"material": "amorphous W₆₂Ta₂₇Ni₁₁", "nominal_atomic_percent": {"Ni": 11.0, "Ta": 27.0, "W": 62.0}, "how_its_cells_were_made": "The learned potential PET-MAD-S 1.6 cooled 6 melts of about 100 atoms (starting temperature 3000 to 3600 K) at 24 to 210 K/ps, with its pressure corrected to DFT's, to 45% of their starting temperature, and then to 300 K in a few ps. VASP, in r²SCAN at one k-point, without spin, then relaxed each glass's atoms and volume at 0 K. So fast a quench leaves more disorder than a real glass has, and the composition may really crystallise or unmix.", "cell": "Number 2 of 6. One cell's values scatter about the glass's.", "atoms_in_the_cell": {"Ni": 11, "Ta": 28, "W": 64}, "structure": {"method": "A learned potential's quench, relaxed in r²SCAN by VASP.", "cubic_cell_side_angstrom": 11.892, "positions_angstrom": {"Ni": [[7.93, 11.27, 4.55], [5.88, 3.04, 10.69], [7.32, 4.78, 0.09], [5.54, 5.18, 9.47], [7.72, 9.85, 10.99], [8.63, 3.91, 1.94], [6.11, 11.78, 6.19], [2.29, 0.81, 2.46], [1.14, 2.95, 1.99], [5.96, 8.56, 9.08], [9.29, 6.88, 10.54]], "Ta": [[9.26, 2.3, 7.99], [8.01, 4.34, 9.56], [6.43, 5.62, 2.64], [10.74, 4.8, 9.09], [8.02, 8.46, 3.73], [5.61, 10.23, 4.2], [11.89, 9.81, 0.78], [9.72, 11.74, 0.36], [4.11, 3.36, 2.92], [11.62, 3.16, 6.55], [11.33, 5.21, 2.05], [6.48, 4.17, 7.2], [4.53, 0.83, 10.56], [7.14, 10.89, 1.9], [5.2, 9.82, 11.5], [6.06, 1.08, 3.75], [6.13, 8.13, 1.52], [6.97, 0.35, 11.39], [1.11, 8.87, 10.06], [3.35, 4.07, 10.46], [9.31, 4.73, 6.41], [2.61, 8.19, 0.41], [3.79, 6.58, 2.67], [3.43, 0.09, 4.8], [1.91, 10.69, 7.44], [2.03, 1.26, 9.73], [6.83, 7.07, 10.8], [10.38, 3.2, 3.93]], "W": [[0.7, 0.91, 0.35], [7.25, 6.3, 5.5], [4.9, 2.34, 5.92], [9.88, 10.63, 3.0], [4.61, 0.21, 1.63], [0.1, 11.34, 10.11], [5.27, 7.01, 7.3], [7.13, 3.7, 4.19], [3.93, 9.53, 2.3], [10.17, 0.78, 5.18], [7.17, 9.14, 6.44], [2.81, 9.3, 4.86], [2.63, 11.09, 0.03], [6.68, 1.59, 8.53], [4.14, 2.89, 8.28], [2.07, 1.45, 6.85], [2.2, 7.95, 7.78], [9.18, 11.78, 9.6], [3.32, 5.48, 8.02], [10.29, 9.33, 10.59], [1.21, 2.06, 4.38], [10.93, 1.94, 10.2], [11.49, 7.1, 0.09], [8.46, 2.44, 11.39], [9.95, 9.95, 5.56], [1.34, 3.6, 8.64], [1.36, 6.16, 10.0], [0.54, 11.29, 5.15], [9.02, 8.99, 0.98], [4.78, 5.04, 5.05], [4.91, 5.07, 0.43], [10.69, 8.04, 3.15], [9.79, 7.44, 6.09], [11.53, 0.7, 2.75], [2.67, 6.74, 5.47], [3.84, 7.07, 10.2], [5.27, 7.7, 4.56], [8.59, 1.34, 2.68], [2.43, 3.96, 6.02], [6.32, 2.67, 1.38], [3.19, 2.3, 0.58], [9.12, 5.74, 3.77], [1.27, 7.47, 2.88], [11.19, 9.88, 7.92], [4.53, 9.63, 6.85], [10.0, 4.67, 11.59], [1.36, 10.16, 2.93], [8.75, 6.53, 1.3], [0.56, 5.84, 7.19], [10.92, 7.42, 8.59], [11.72, 5.71, 4.76], [0.36, 8.4, 5.56], [8.45, 11.53, 7.12], [8.59, 9.11, 8.62], [7.81, 1.87, 5.75], [10.6, 2.53, 1.14], [1.88, 4.72, 3.56], [3.56, 10.06, 9.5], [0.68, 3.73, 11.39], [6.31, 10.92, 8.86], [4.23, 0.3, 7.75], [7.84, 6.64, 8.22], [11.43, 0.56, 7.6], [2.23, 5.32, 0.87]]}}, "density": {"method": "The volume that VASP's r²SCAN gave after the learned potential's quench.", "known_error": "Against 31 measured amorphous metals it was 3% high on average, and its root-mean-square error in a change was 9%.", "g_per_cm3": 17.3}, "resistivity": {"method": "Calculated by the Kubo–Greenwood formula, in r²SCAN without spin, by our plane-wave PAW DFT code, at 500 eV on a shifted 3×3×3 mesh. The formula's delta function is broadened to a half-width of 0.1 eV at 1/e of its height. The conductivity is averaged over the axes. The structure is VASP's relaxed one, with no thermal motion, so the temperature enters only by the Fermi function. Spin–orbit coupling, localisation beyond the cell, and a real sample's impurities, voids and surfaces are left out.", "known_error": "It narrowly missed our bar on 93 measured amorphous metals with under 40% of Mn, Fe and Co. It was about 10% low on average, and the root-mean-square error of the logarithm was 26% (32% among films), against 53% for one constant. By a split made afterwards, the 71 that are based on transition metals give 21% against 28%, with 83% of clearly different pairs in the right order, where our bar is 85%. All ten that measure over 300 µΩ cm came out at 0.4 to 0.7 of that. Only one of the 93 held nitrogen, and none was a boride or phosphide of an early transition metal.", "cautions": ["Some of these results are doubtful; see the notes after them."], "at_300_k_microohm_cm": 134.0, "at_other_broadenings_microohm_cm": {"0.05 eV": 134.0, "0.2 eV": 136.0, "0.4 eV": 133.0}, "notes_on_the_results": {"cautions": ["In this cell, Bragg reflections are stronger than in most of our glasses, and such partial order can lower the resistivity.", "Among the checked alloys that were calculated at 100 to 200 µΩ cm, one constant did as well as this method (22%), so a small difference from another such alloy may not be real."]}}, "density_of_states": {"method": "Our sums over the same levels, in r²SCAN without spin, by our plane-wave PAW DFT code, each broadened by exp(−x²/s²) with s = 0.15 eV, and counting both spins.", "known_error": "It wasn't checked against measurements. A measured Sommerfeld coefficient is larger than the bare one, by the electrons' coupling to vibrations and spins.", "at_the_fermi_level_per_ev_and_atom": 0.76}, "run_times": ["r²SCAN ground state and Kubo–Greenwood sums in our DFT code (103 atoms): 352 s on 16 vCPUs (AMD EPYC)."]}